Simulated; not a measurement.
{"formula": "Cs8AmO6", "space_group": "R-3", "property": "magnetic ground state among collinear orders", "method": {"name": "r²SCAN+rVV10", "program": "dft", "known_error": "On compounds of Ce, Yb and the actinides in our tests, it told rightly whether a magnet has a net moment or is an antiferromagnet in 29 of 41, and gave moments to 30 of 43 that have no magnetic order."}, "notes": ["The moments are spins alone, and a site's is that within a sphere whose radius is about 0.4 of its atom's shortest bond.", "The values with spin–orbit coupling rest on a further run, with no atom moved and the spins started along c. All the others leave it out.", "Nearly all the compounds of Am from which the hull is built are copies of like elements' compounds, so a missing competing phase is likelier than usual.", "A partly filled 5f shell has several states in r²SCAN, and a calculation can end in one that is up to 0.1 eV per atom above the lowest, with another gap and another ranking of the magnetic orders. In our tests against measurement, r²SCAN bound trivalent americium too weakly, by about 0.8 eV for each Am atom, and tetravalent by 0.4. So it can make americium divalent where it really isn't.", "The moments on americium are the spins alone, without the orbital moment, which opposes the spin and is usually as large or larger. The real moments on americium, and their order, may be quite different, or they may vanish.", "r²SCAN puts the filled 5f levels of americium too high and the empty ones too low, so the real gap may be much wider than r²SCAN's, as it was by 1.5 to 2 eV in our tests of three dioxides.", "The ground state's two gaps alone don't show whether spin–orbit coupling has inverted the bands.", "With spin–orbit coupling a gap in r²SCAN+rVV10 is usually too narrow, unless the bands are inverted, so it needn't be nearer the real one than the gap without.", "The nearest spins form triangles, whose three spins can't all be opposed. So a non-collinear order, which this search leaves out, may be lower."], "caution": "Some of these results are doubtful; see the notes after them.", "values": {"magnetic_order": "antiferromagnetic", "kind_of_order_is_decided_in_this_method": false, "net_moment_μB_per_formula_unit": 0.0, "site_moments_μB": {"Am": [4.71, -4.71], "O": [0.05, -0.05]}, "with_spin_orbit": {"sizes_of_spin_moments_μB": {"Am": 4.51}}, "without_it_on_the_same_k_points": {"sizes_of_spin_moments_μB": {"Am": 4.71}}, "list_of_orders": [{"order": "the ground state's order (spins opposed in 2/3 of the Am–Am pairs at 7.13 Å and 2/3 at 10.11 Å)", "energy_meV_per_magnetic_atom": -0.4}, {"order": "spins opposed in 2/3 of the Am–Am pairs at 7.13 Å and 1/3 at 10.11 Å", "energy_meV_per_magnetic_atom": -0.4}, {"order": "parallel spins", "energy_meV_per_magnetic_atom": 0}, {"order": "spins opposed in none of the Am–Am pairs at 7.13 Å and all at 10.11 Å", "energy_meV_per_magnetic_atom": 0.2}]}, "structure": {"cell": {"a": 7.134, "c": 27.715}, "sites": [["Cs", "6c", 0, 0, 0.3333], ["Cs", "18f", 0.0082, 0.3324, 0.2285], ["Am", "3a", 0, 0, 0], ["O", "18f", 0.0017, 0.2517, 0.0514]], "relaxed_in": "r²SCAN+rVV10", "starting_structure": "a guess, made by putting other elements into another crystal's structure, with its cell estimated from like compounds, by learned potentials and a fit to DFT's volumes"}, "ground_state": {"method": "r²SCAN+rVV10", "program": "dft", "energy_above_hull_meV_per_atom": 37}, "notes_on_the_results": {"notes": ["By their coarse meshes of k-points, the list's energies can be several meV off.", "The magnetic order is undecided, since the lowest states are too close to rank with confidence. One of them has a net moment of 5.0 μB per formula unit, and the values are for another. Spins are opposed in 2/3 of the Am–Am pairs at 7.13 Å and in 2/3 at 10.11 Å. The spins form alternating (012) layers, 5.6 Å apart. With its spins parallel, the net moment is 5.00 μB per formula unit, which counts the spin outside the spheres too. The spins lie 7.1 Å or more apart and hardly couple, so they would be paramagnetic at all but the lowest temperatures.", "This is the lowest state found from eight collinear starts. The list's distances and energies, per Am, are from rougher runs with fewer k-points, on the structure relaxed from parallel spins. With the full k-points, and relaxed only where that promised a gain, this state lies 0.5 meV per Am below parallel spins. Relaxing this order promised next to no gain, so its structure is the one to which the parallel start relaxed."]}}